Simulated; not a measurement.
{"formula": "KBH4", "space_group": "P4_2/nmc", "property": "Bader charges", "method": {"name": "r²SCAN, with Bader's analysis of the density", "program": "our DFT code", "known_error": "In our tests on over 100 crystals, our DFT code's and VASP's mean charges of an element differed by 0.01 e in the median, and by about 0.3 e at most, in perchlorates, where our DFT code's match a calculation with all the electrons."}, "notes": ["A Bader charge is not an oxidation state: in a salt it's usually smaller, and in an alloy it also counts how the atoms share the space.", "Our own script averages the atoms' charges, and gives any maximum of the density on a bond between two like atoms of a non-metal or metalloid to those atoms.", "The remaining notes are on the crystal's structure and ground state.", "The gap in r²SCAN is typically 20 to 30% too narrow, by our tests."], "values": {"mean_charges_e": {"K": 0.86, "B": 1.8, "H": -0.67}, "mean_basin_volumes_Å3": {"K": 20.9, "B": 4.2, "H": 11.6}}, "structure": {"origin_choice": 2, "cell": {"a": 4.676, "c": 6.555}, "sites": [["K", "2a", 0.75, 0.25, 0.75], ["B", "2b", 0.75, 0.25, 0.25], ["H", "8g", 0.25, 0.5362, 0.6423]], "relaxed_in": "r²SCAN", "starting_structure": "a measured one, of the deuterated compound, from the Crystallography Open Database"}, "ground_state": {"method": "r²SCAN", "program": "our DFT code", "energy_above_hull_meV_per_atom": 0, "magnetic_order": "none"}, "run_times": {"this_property": ["Our DFT code, r²SCAN single point with Bader charges (12 atoms, 256 k-points): 9 s on 4 vCPUs (AMD EPYC)."]}}